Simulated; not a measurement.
{"formula": "Al2O3", "crystal": "Al2O3", "space_group": "R-3c", "property": "how much a point defect lowers the lattice thermal conductivity", "of": {"defect": "Ba on Al's site", "site": "12c (0, 0, 0.1482)", "charge": -1, "unpaired_electrons": 0, "guest's_distance_from_that_site_in_r²SCAN_Å": 0.61, "masses_amu": {"Ba": 137.3, "Al": 27.0}, "1e20_per_cm3_as_percent_of_the_atoms": 0.085}, "series": ["Defects on Al's site in Al2O3, at a charge of −1, as scatterers of heat", "Ba on Al's site in Al2O3, at each charge, as a scatterer of heat", "Ba on Al's site in different crystals, at a charge of −1, as a scatterer of heat"], "method": {"programs": "VASP 6.6.1 for the forces, phono3py 4.13 for three-phonon scattering and the Boltzmann equation, FourPhonon 1.3 for four-phonon scattering, and our own scripts for the sum over the three lowest branches, isotope scattering (by Tamura's formula), relaxations, force constants and T-matrix", "steps": ["The defect's spin and starting structure were taken from a separate search of ours in VASP, among several structures. By that search's energies in r²SCAN, set against HSE06's band edges, this is its stable charge for Fermi levels from 2.5 to 8.11 eV above the valence-band top, in a gap of 8.11 eV.", "It was relaxed in r²SCAN in supercells of 80 and 160 sites, and from r²SCAN's structure in HSE06 and in PBEsol in 80, each at that method's own lattice constants, in a uniform background charge. Its distances and stretching constants are given for the large supercell in r²SCAN, and for the small one in the other two.", "In each of those, force constants were calculated for the guest and its first neighbours, and for any far-moved or spin-bearing atoms and their neighbours, by moves of ±0.02 Å, with symmetry used for equivalent atoms. In r²SCAN's small supercell that was done for the nearest 20 atoms, out to about the second neighbours, and every method takes the outer ones' part from there. HSE06 and PBEsol take the change from the small supercell to the large one from r²SCAN. Further out, to about 8 Å, the change in the force constants comes from the defect's strain and the pure crystal's third-order constants.", "Each phonon's rate of scattering is the T-matrix's, which holds to all orders for one defect in an endless crystal (after Mingo and others, 2010). It's averaged over the defect's orientations, multiplied by the concentration, and added to the phonon's other rates. A rate that is given for a frequency is a weighted mean over the phonons within about 12% of it, each scaled to it as the fourth power (or within about 20% and as the square, for the pure crystal's). So near a sharp resonance it can be far from the rate at that very frequency. Mass and bonds interfere, so their separate parts don't add up to the whole. A resonance here is a frequency at which one scattering channel's phase shift rises through an odd multiple of π/2, where that channel scatters as strongly as it can. It may be sharp or very broad, and is counted only if the shift goes on by at least 0.1π before it falls back. The shifts are found with the crystal's spectrum smoothed over about 0.2% of its highest frequency, so a resonance that needs a sharper feature of that spectrum, such as a flat band's edge, isn't counted. In 200 tests on coarser grids of frequencies and wavevectors, 96% gave the same result within 3%. In the others the lowest resonance moved by up to 60%, or was found on only one grid.", "The pure crystal was relaxed in each method, at 0 K and with no thermal expansion. HSE06's was relaxed in r²SCAN with the hybrid's change in the forces and stress added, as found in a supercell of 80 atoms.", "Its harmonic force constants come from moving each atom by ±0.02 Å, in r²SCAN in a supercell of 160 atoms. HSE06's and PBEsol's are those, plus the method's own difference from r²SCAN in 80 atoms. Each supercell has one k-point, away from Γ, and a cutoff of 420 eV. The dipoles' long-range part has VASP's Born charges in PBEsol, and the electronic permittivity in r²SCAN from our DFT code. It's multiplied by 1.01 in HSE06 and 0.92 in PBEsol, as fitted to their distant force constants.", "Its third- and fourth-order constants were fitted to the forces in small, randomly shaken supercells, in r²SCAN and in PBEsol. HSE06 has no fit of its own. It takes r²SCAN's, with the third order multiplied by 0.99, the ratio of the two methods' cubic forces in one shaken supercell.", "The conductivity is the lattice's alone, with three-phonon, four-phonon and natural isotope scattering, and is a mean over directions unless one is named. Relaxation times were summed over a mesh of 2,535 wavevectors, except in the three lowest branches, which our own script summed over 6,000 distinct ones that crowd towards Γ. There the three- and four-phonon rates are interpolated, with the three-phonon ones near Γ calculated on meshes two and four times as fine. For longer waves than were calculated, both are taken to fall as the square of the frequency. What the full solution of the Boltzmann equation adds to the relaxation times' result was taken from a mesh of 441 wavevectors, and the tunnelling between branches was added."], "known_error": "This method missed our pass mark against measurements at 300 K. For 11 impurities that give few free carriers, r²SCAN's added thermal resistivity is typically off by a factor of 1.6, either way, where the mark was 1.5. The worst three are off by 2.5 to 3, and the conductivity itself typically by 22%. Of 21 pairs of their samples that differ clearly, 15 are in the right order. A twelfth impurity gave no result. No oxide is in that check. It's much worse for dopants that give free carriers. For five in Si, 3C-SiC and GaN, the measured added resistivity is typically four times r²SCAN's, and can be far more, probably because the carriers' own scattering is left out. So these values aren't those of a crystal with that many free carriers. The change in the force constants is cut off beyond the nearest atoms, in every method alike. Against r²SCAN's own forces for a frozen sound wave, on ten dopants, that put the bonds' part of the scattering off by about 10% in the middle of the acoustic band, and by a typical factor of 1.5 (2.7 at worst) at the lowest frequencies tested, either way. Against published calculations of 12 defects, r²SCAN's added resistivity is within 40% for nine. For three shallow dopants it's about two to four times smaller than theirs, which we haven't explained."}, "results": {"r²SCAN": {"mean_conductivity_at_300_K_without_free_carriers_W_per_m_K": {"pure": 38.8, "1e17 per cm³": 38.8, "1e18 per cm³": 38.5, "1e19 per cm³": 36.1, "1e20 per cm³": 25.5, "1e21 per cm³": 11.5}, "defects_per_cm3_that_lower_it_by": {"a tenth": 1.5e+19, "half": 2.5e+20}, "with_1e20_defects_per_cm3": {"fall_at_300_K_percent": 34, "added_thermal_resistivity_at_300_K_m_K_per_kW": 13, "conductivity_at_300_K_with_part_of_the_scattering_W_per_m_K": {"the change of mass alone": 29.0, "the change of the bonds alone": 31.2}, "other_conductivities_W_per_m_K": {"across c, at 300 K": {"pure": 38.9, "with_defects": 25.7}, "along c, at 300 K": {"pure": 38.7, "with_defects": 25.1}, "at 200 K": {"pure": 76.0, "with_defects": 39.8}, "at 400 K": {"pure": 26.5, "with_defects": 19.5}, "at 600 K": {"pure": 16.7, "with_defects": 13.7}, "with boundaries that limit free paths to 20 nm, at 300 K": {"pure": 13.3, "with_defects": 9.98}, "with boundaries that limit free paths to 100 nm, at 300 K": {"pure": 22.5, "with_defects": 14.8}, "with boundaries that limit free paths to 1000 nm, at 300 K": {"pure": 32.2, "with_defects": 20.1}}, "below_which_half_of_the_heat_is_carried_by_relaxation_times_at_300_K": {"frequency_THz": {"pure": 5.1}, "free_path_nm": {"pure": 53}}, "mean_scattering_rates_of_phonons_at_300_K_per_ns": {"2 THz": {"by_the_defects": 3.0, "by_their_mass_alone": 1.7, "by_their_bonds_alone": 0.89, "in_the_pure_crystal": 33}, "3 THz": {"by_the_defects": 34, "by_their_mass_alone": 18, "by_their_bonds_alone": 4.4, "in_the_pure_crystal": 75}, "4 THz": {"by_the_defects": 400, "by_their_mass_alone": 210, "by_their_bonds_alone": 14, "in_the_pure_crystal": 130}, "6 THz": {"by_the_defects": 160, "by_their_mass_alone": 120, "by_their_bonds_alone": 120, "in_the_pure_crystal": 260}, "8 THz": {"by_the_defects": 190, "by_their_mass_alone": 75, "by_their_bonds_alone": 210, "in_the_pure_crystal": 360}, "12 THz": {"by_the_defects": 260, "by_their_mass_alone": 43, "by_their_bonds_alone": 260, "in_the_pure_crystal": 350}}}, "lowest_resonance": {"frequency_THz": 3.8}, "the_guest's_neighbours": [{"to": "3 O", "distance_Å": 2.23, "stretching_constant_eV_per_Å2": 14.1}, {"to": "3 O", "distance_Å": 2.58, "stretching_constant_eV_per_Å2": 3.3}], "Al's_neighbours_in_the_pure_crystal": [{"to": "3 O", "distance_Å": 1.85, "stretching_constant_eV_per_Å2": 6.7}, {"to": "3 O", "distance_Å": 1.97, "stretching_constant_eV_per_Å2": 1.5}], "principal_stiffnesses_against_moving_that_atom_alone_eV_per_Å2": {"Ba": [15.6, 33.4, 33.4], "Al in the pure crystal": [20.3, 23.0, 23.0]}}, "HSE06": {"mean_conductivity_at_300_K_without_free_carriers_W_per_m_K": {"pure": 36.7, "1e17 per cm³": 36.6, "1e18 per cm³": 36.4, "1e19 per cm³": 34.2, "1e20 per cm³": 24.5, "1e21 per cm³": 11.1}, "defects_per_cm3_that_lower_it_by": {"a tenth": 1.6e+19, "half": 2.6e+20}, "with_1e20_defects_per_cm3": {"fall_at_300_K_percent": 33, "added_thermal_resistivity_at_300_K_m_K_per_kW": 14, "conductivity_at_300_K_with_part_of_the_scattering_W_per_m_K": {"the change of mass alone": 27.7, "the change of the bonds alone": 29.8}, "other_conductivities_W_per_m_K": {"across c, at 300 K": {"pure": 36.7, "with_defects": 24.6}, "along c, at 300 K": {"pure": 36.6, "with_defects": 24.1}, "at 200 K": {"pure": 71.3, "with_defects": 38.0}, "at 400 K": {"pure": 25.2, "with_defects": 18.7}, "at 600 K": {"pure": 15.9, "with_defects": 13.2}, "with boundaries that limit free paths to 20 nm, at 300 K": {"pure": 12.9, "with_defects": 9.75}, "with boundaries that limit free paths to 100 nm, at 300 K": {"pure": 21.5, "with_defects": 14.3}, "with boundaries that limit free paths to 1000 nm, at 300 K": {"pure": 30.5, "with_defects": 19.4}}, "below_which_half_of_the_heat_is_carried_by_relaxation_times_at_300_K": {"frequency_THz": {"pure": 5.1}, "free_path_nm": {"pure": 51}}, "mean_scattering_rates_of_phonons_at_300_K_per_ns": {"2 THz": {"by_the_defects": 3.1, "by_their_mass_alone": 1.8, "by_their_bonds_alone": 0.95, "in_the_pure_crystal": 35}, "3 THz": {"by_the_defects": 38, "by_their_mass_alone": 19, "by_their_bonds_alone": 4.6, "in_the_pure_crystal": 80}, "4 THz": {"by_the_defects": 400, "by_their_mass_alone": 220, "by_their_bonds_alone": 15, "in_the_pure_crystal": 140}, "6 THz": {"by_the_defects": 170, "by_their_mass_alone": 120, "by_their_bonds_alone": 140, "in_the_pure_crystal": 280}, "8 THz": {"by_the_defects": 190, "by_their_mass_alone": 73, "by_their_bonds_alone": 210, "in_the_pure_crystal": 380}, "12 THz": {"by_the_defects": 270, "by_their_mass_alone": 42, "by_their_bonds_alone": 260, "in_the_pure_crystal": 380}}}, "lowest_resonance": {"frequency_THz": 3.8}, "the_guest's_neighbours": [{"to": "3 O", "distance_Å": 2.21, "stretching_constant_eV_per_Å2": 15.0}, {"to": "3 O", "distance_Å": 2.57, "stretching_constant_eV_per_Å2": 3.3}], "Al's_neighbours_in_the_pure_crystal": [{"to": "3 O", "distance_Å": 1.85, "stretching_constant_eV_per_Å2": 6.4}, {"to": "3 O", "distance_Å": 1.97, "stretching_constant_eV_per_Å2": 1.4}], "principal_stiffnesses_against_moving_that_atom_alone_eV_per_Å2": {"Ba": [15.1, 33.1, 33.1], "Al in the pure crystal": [19.9, 22.7, 22.7]}}, "PBEsol": {"mean_conductivity_at_300_K_without_free_carriers_W_per_m_K": {"pure": 35.9, "1e17 per cm³": 35.9, "1e18 per cm³": 35.6, "1e19 per cm³": 33.5, "1e20 per cm³": 24.0, "1e21 per cm³": 10.9}, "defects_per_cm3_that_lower_it_by": {"a tenth": 1.6e+19, "half": 2.6e+20}, "with_1e20_defects_per_cm3": {"fall_at_300_K_percent": 33, "added_thermal_resistivity_at_300_K_m_K_per_kW": 14, "conductivity_at_300_K_with_part_of_the_scattering_W_per_m_K": {"the change of mass alone": 27.0, "the change of the bonds alone": 29.3}, "other_conductivities_W_per_m_K": {"across c, at 300 K": {"pure": 36.1, "with_defects": 24.3}, "along c, at 300 K": {"pure": 35.5, "with_defects": 23.5}, "at 200 K": {"pure": 69.5, "with_defects": 37.3}, "at 400 K": {"pure": 24.7, "with_defects": 18.4}, "at 600 K": {"pure": 15.6, "with_defects": 12.9}, "with boundaries that limit free paths to 20 nm, at 300 K": {"pure": 12.7, "with_defects": 9.67}, "with boundaries that limit free paths to 100 nm, at 300 K": {"pure": 21.2, "with_defects": 14.2}, "with boundaries that limit free paths to 1000 nm, at 300 K": {"pure": 29.9, "with_defects": 19.2}}, "below_which_half_of_the_heat_is_carried_by_relaxation_times_at_300_K": {"frequency_THz": {"pure": 5.0}, "free_path_nm": {"pure": 49}}, "mean_scattering_rates_of_phonons_at_300_K_per_ns": {"2 THz": {"by_the_defects": 3.4, "by_their_mass_alone": 2.0, "by_their_bonds_alone": 0.89, "in_the_pure_crystal": 36}, "3 THz": {"by_the_defects": 47, "by_their_mass_alone": 22, "by_their_bonds_alone": 4.4, "in_the_pure_crystal": 81}, "4 THz": {"by_the_defects": 410, "by_their_mass_alone": 260, "by_their_bonds_alone": 14, "in_the_pure_crystal": 140}, "6 THz": {"by_the_defects": 150, "by_their_mass_alone": 100, "by_their_bonds_alone": 140, "in_the_pure_crystal": 280}, "8 THz": {"by_the_defects": 180, "by_their_mass_alone": 70, "by_their_bonds_alone": 190, "in_the_pure_crystal": 360}, "12 THz": {"by_the_defects": 260, "by_their_mass_alone": 39, "by_their_bonds_alone": 250, "in_the_pure_crystal": 380}}}, "lowest_resonance": {"frequency_THz": 3.7}, "the_guest's_neighbours": [{"to": "3 O", "distance_Å": 2.21, "stretching_constant_eV_per_Å2": 14.2}, {"to": "3 O", "distance_Å": 2.58, "stretching_constant_eV_per_Å2": 3.1}], "Al's_neighbours_in_the_pure_crystal": [{"to": "3 O", "distance_Å": 1.86, "stretching_constant_eV_per_Å2": 6.4}, {"to": "3 O", "distance_Å": 1.97, "stretching_constant_eV_per_Å2": 1.6}], "principal_stiffnesses_against_moving_that_atom_alone_eV_per_Å2": {"Ba": [14.2, 31.4, 31.4], "Al in the pure crystal": [19.0, 21.7, 21.7]}}}, "agreement": "At 300 K, 1e20 of these defects per cm³ lower the mean conductivity by 34% in r²SCAN, 33% in HSE06 and 33% in PBEsol. So the methods agree closely on the added resistivity, whose largest value is 1.03 times the smallest. Beside that of the Al that it replaces, the guest's mean stiffness is 24% higher in r²SCAN, 25% higher in HSE06 and 23% higher in PBEsol. In every method the changes of mass and of the bonds scatter about equally. The lowest resonance is at 3.8 THz in r²SCAN, 3.8 THz in HSE06 and 3.7 THz in PBEsol.", "structure": {"host": {"cell_in_Å": {"r²SCAN": {"a": 4.754, "c": 12.98}, "HSE06": {"a": 4.751, "c": 12.973}, "PBEsol": {"a": 4.773, "c": 13.008}}, "sites_in_r²SCAN": [["Al", "12c", 0.0, 0.0, 0.1482], ["O", "18e", 0.3063, 0.0, 0.25]], "starting_structure": "a measured one from the Crystallography Open Database"}, "the_guest's_place_in_r²SCAN_as_fractions_of_the_cell": [0.0, 0.0, 0.101], "nearby_atoms_in_r²SCAN_in_Å_from_the_guest_with_x_along_a_and_y_in_the_plane_of_a_and_b": [["Ba", 0.0, 0.0, 0.0], ["O", 1.2, 1.86, -0.25], ["O", -2.21, 0.11, -0.25], ["O", 1.01, -1.97, -0.25], ["O", 1.56, 0.07, 2.06], ["O", -0.84, 1.32, 2.06], ["O", -0.72, -1.39, 2.06], ["O", -0.9, -1.36, -2.33], ["O", -0.73, 1.46, -2.33], ["O", 1.63, -0.1, -2.33], ["Al", -2.43, 1.38, 1.14], ["Al", 0.02, -2.79, 1.14], ["Al", 2.4, 1.41, 1.14], ["Al", -2.48, -1.43, -1.09], ["Al", 0.0, 2.87, -1.09], ["Al", 2.48, -1.44, -1.09], ["O", -1.64, 2.62, -0.22], ["O", 3.09, 0.12, -0.22], ["O", -1.44, -2.73, -0.22], ["Al", 0.0, 0.0, 3.16]]}, "notes": {"on all the methods": ["These values are for this defect alone, spread at random, with no clusters or precipitates. The higher concentrations may be far more than the crystal can dissolve.", "A charged defect comes with free carriers or with other defects that balance its charge, and their own scattering is left out, as is any heat that carriers conduct. For a shallow dopant, the free carriers can scatter more than the dopant does.", "The charge's pull on the ions is included only within the supercell. In 16 tests in r²SCAN, carrying it on to 11 Å by Coulomb's law typically raised the added resistivity by about 10% (from −4 to +21%), so it's probably a little low here, unless other charges screen that pull. The rates at the lowest frequencies typically rose by half, and at most nearly threefold, while some others fell. In 56 more tests it moved the lowest resonance by over 10% in about a tenth, and at most by a factor of two.", "In r²SCAN the guest has moved 0.6 Å off the site of the Al that it replaces, so it isn't a plain substitution.", "Spin–orbit coupling is left out.", "In r²SCAN, the added resistivity at 1e20 per cm³ changes by 0.32% without the finest mesh of wavevectors, by relaxation times, and by 1.5% if the second neighbours' own force constants come from the strain alone.", "One of the pure crystal's shear moduli can be found from its long waves in two ways, which elasticity requires to agree. As speeds of sound, they differ by 7% in r²SCAN, probably from errors in the supercell's most distant force constants. ", "The pure crystal's own force constants and scattering rates were calculated once beforehand, in 304 core-hours, which the runs below leave out.", "VASP prints its BRMIX warning once in a charged cell's first, rough run, since that starts from neutral atoms' density. That one is harmless."]}, "run_times": ["r²SCAN relaxation in VASP, 2 runs (80 to 160 atoms): 507 to 1,028 s each on 16 vCPUs (AMD EPYC).", "r²SCAN force constants in VASP, 4 runs (80 to 160 atoms): 2,046 to 2,639 s each on 16 vCPUs (AMD EPYC, Intel Xeon).", "the change in the force constants, and the supercell's stability, 4 runs: 2 to 3 s each on 4 vCPUs (AMD EPYC, Intel Xeon).", "the T-matrix, and the Boltzmann equation in phono3py, 3 runs: 190 to 225 s each on 16 vCPUs (Intel Xeon).", "the scattering's phase shifts, for any resonances, 3 runs: 71 to 82 s each on 16 vCPUs (Intel Xeon).", "HSE06 relaxation in VASP (80 atoms): 545 s on 16 vCPUs (AMD EPYC).", "HSE06 force constants in VASP, 2 runs (80 atoms): 3,219 to 3,576 s each on 16 vCPUs (AMD EPYC).", "PBEsol relaxation in VASP (80 atoms): 173 s on 16 vCPUs (AMD EPYC).", "PBEsol force constants in VASP (80 atoms): 692 s on 16 vCPUs (Intel Xeon)."]}